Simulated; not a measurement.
{"property": "XPS core-level shifts at a defect", "host": "wurtzite AlN", "formula": "AlN", "space_group": "P6_3mc", "defect": "an interstitial Al", "symbol": "Al_i(+1)", "charge": 1, "series": ["Core-level shifts of the host's atoms around native defects in wurtzite AlN"], "method": "Every value is calculated by DFT, and not measured, in the plane-wave PAW program VASP 6.6.1. The cell has 160 sites, on a lattice from r²SCAN in our DFT code, with one mean-value k-point, a cutoff of 410 eV and the PAW files Al_GW and N. The start is the lowest state of this charge in an earlier search of many sites, shapes and spins, in r²SCAN and HSE06. Its relaxation is in the meta-GGA r²SCAN, as a closed shell. That state's bonds, charges and core levels are used to choose at most three atoms, within 5.5 Å of the defect. On that structure, r²SCAN, the screened hybrid HSE06 and the GGA PBEsol give each one's binding energy as the difference of two total energies (ΔSCF), without and with a whole core hole. Its electron leaves the cell, the valence electrons relax, and the atoms and the other core electrons are held. The hole has no spin, and there is no spin–orbit coupling. Such an energy holds a constant of the PAW file, so only its shift is given, from a reference in the same supercell. Our own code aligns each cell with the perfect one by its far atoms' core levels, and takes out the potential of a charged defect's images, as Kumagai and Oba's point charges (Phys. Rev. B 89, 195205) in the crystal's calculated static permittivity. Bader charges are from critic2, with the smooth valence density summed in the whole density's basins, so they can differ from all-electron ones. The warm-ups start from neutral atoms' density, which in a charged cell draws a harmless warning from VASP's mixer (BRMIX).", "definitions": "A positive shift is to a higher binding energy. It's that between two peaks of one sample, with one Fermi level, in the limit of few defects. A defect that moves the Fermi level also moves all the peaks together, which isn't counted. A charged defect's own potential is counted, with no screening by free carriers or by a nearby defect of the other sign. The initial-state part is from the Kohn–Sham core level in the ground state, and the screening part is the rest, which is negative where the electrons screen the hole better than at the reference. The final state is the one that an SCF with a closed shell reached, and there are no satellites, widths or intensities. Few atoms lie beside a dilute defect, so a shift doesn't show that its peak could be seen. A small v is a vacancy.", "lab_check": "This method missed its lab check, whose mark was a mean miss of 25%. On 36 shifts of a host's atom with one or two known bonds changed, r²SCAN's mean miss was 0.63 eV, or 56% of the measured shifts' mean size (59% in HSE06 and 52% in PBEsol). Of the 34 that were measured at 0.3 eV or more, it gave 33 the right sign and 1 almost no shift, but it gave the smaller shift of Si–H in silicon the wrong sign. All are lines of O, C, Si, Ge or As, so no metal's line was checked, and none was measured at a lone defect in a bulk crystal. They are of the same bond at a surface, at an interface or in a film, where its strain, screening and charge differ. Our shift was too large in 13 of the 14 where our defect was charged (mostly O–H), and too small in 15 of the 22 where it was neutral. On 6 shifts between two forms of a guest, mostly in heavily doped or implanted samples, r²SCAN's mean miss was 2.55 eV (89%), with every sign right. Most of that miss is from two shifts in SiO₂ between forms of opposite charge, which it made about 2.5 times too large.", "known_error": "In our tests in r²SCAN, a cell about twice as large moved 35 shifts at 16 charged defects by a mean 0.02 eV (1.5% of their mean size) and at most 0.08, and 12 shifts at 6 neutral ones by a mean 0.04 eV (6%) and at most 0.15, at a deep defect in silicon. A cutoff of 600 eV with harder PAW files for the light elements moved 20 shifts by a mean 0.01 eV (0.7%). Like atoms' core levels in the perfect cells differ by up to 0.04 eV, and mostly by under 0.01, so a shift of under 0.1 eV means little. Searching 47 defects again, with three times the random moves, found a state that was over 0.1 eV lower at 5 of their 154 stable charges (3%), all in oxides.", "notes": ["In our tests on a few gas molecules, the frozen core of this PAW file for Al put two Al 2p shifts a mean 0.15 eV (12%) off all-electron ΔSCF's in PySCF."], "lines": [{"line": "Al 2p", "atom": "Al1", "which": "part of the defect itself, on no site of Al's own or sharing one", "neighbours_in_r²SCAN": "3 N at 1.82 to 1.91 Å and 6 Al at 2.36 to 2.49 Å", "Bader_charge_in_r²SCAN_e": 0.97, "against": "the line of Al in the perfect crystal", "shift_eV": {"r²SCAN": -0.68, "HSE06": -0.61, "PBEsol": -0.56}, "agreement_between_methods": "The three methods agree on the sign. They span 0.12 eV, or 19% of their mean size.", "parts_in_r²SCAN_eV": {"initial_state": -0.29, "screening": -0.39}, "alignment_and_images_included_in_r²SCAN_eV": 0.5, "reference_sites_in_r²SCAN": [{"neighbours": "4 N at 1.89 to 1.90 Å", "Bader_charge_e": 2.4}]}, {"line": "N 1s", "atom": "N4", "which": "the N whose bonds the defect changes most, or one of several such, which is on or near a site of its own, 1.9 Å from the nearest part of the defect", "neighbours_in_r²SCAN": "5 Al at 1.91 to 2.13 Å", "Bader_charge_in_r²SCAN_e": -2.46, "against": "the line of N in the perfect crystal", "shift_eV": {"r²SCAN": 1.3, "HSE06": 1.32, "PBEsol": 1.25}, "agreement_between_methods": "The three methods agree on the sign. They span 0.07 eV, or 5% of their mean size.", "parts_in_r²SCAN_eV": {"initial_state": 1.59, "screening": -0.29}, "alignment_and_images_included_in_r²SCAN_eV": 0.49, "reference_sites_in_r²SCAN": [{"neighbours": "4 Al at 1.89 to 1.90 Å", "Bader_charge_e": -2.4}]}, {"line": "Al 2p", "atom": "Al10", "which": "of the Al at and around the defect, the one with the largest initial-state shift, which is bonded to the defect's own Al", "neighbours_in_r²SCAN": "4 N at 1.84 to 1.97 Å and 1 Al at 2.49 Å", "Bader_charge_in_r²SCAN_e": 2.39, "against": "the line of Al in the perfect crystal", "shift_eV": {"r²SCAN": 0.99, "HSE06": 1.01, "PBEsol": 0.95}, "agreement_between_methods": "The three methods agree on the sign. They span 0.06 eV, or 6% of their mean size.", "parts_in_r²SCAN_eV": {"initial_state": 1.04, "screening": -0.05}, "alignment_and_images_included_in_r²SCAN_eV": 0.48, "reference_sites_in_r²SCAN": [{"neighbours": "4 N at 1.89 to 1.90 Å", "Bader_charge_e": 2.4}]}], "structure_in_r²SCAN": {"shape": "One Al lies between the sites, with 3 N at 1.82 to 1.91 Å and 6 Al at 2.36 to 2.49 Å. Of the host's other atoms, these have drawn apart: Al–N from 1.90 to 3.00 Å.", "largest_force_eV_per_Å": 0.03, "triplet_above_the_closed_shell_at_this_structure_and_k_point_eV": 1.83, "nearest_and_most_shifted_atoms": {"columns": "atom, x, y and z (Å from the defect's middle), Bader charge (e), and initial-state shift (eV; Al 2p and N 1s) from its own site in the perfect crystal, or for one of the defect's own atoms from its reference", "rows": ["Al1 0.000 0.000 0.000 +0.97 -0.29", "N2 -0.001 1.464 1.086 -2.40 +0.62", "N3 -1.481 -1.050 0.580 -2.46 +1.59", "N4 1.484 -1.048 0.580 -2.46 +1.59", "Al5 0.001 1.382 -1.914 +2.31 +0.38", "Al6 1.739 0.750 1.422 +2.38 +0.87", "Al7 -1.739 0.749 1.424 +2.38 +0.87", "Al8 -1.542 -1.093 -1.552 +2.38 +0.77", "Al9 1.544 -1.090 -1.553 +2.38 +0.78", "Al10 0.001 -2.154 1.256 +2.39 +1.04", "N11 -1.735 0.662 -2.208 -2.39 -0.05", "N12 1.736 0.664 -2.210 -2.39 -0.06", "N13 0.003 -2.087 -2.047 -2.38 +0.47", "N14 3.128 1.562 0.544 -2.40 +0.65", "N15 -3.128 1.562 0.547 -2.40 +0.65", "Al16 -0.001 3.334 1.217 +2.40 +0.44", "Al17 -3.097 -2.014 1.112 +2.40 +0.78", "Al18 3.096 -2.015 1.113 +2.40 +0.78"]}, "primitive_cell_Å": ["3.1071 0.0000 0.0000", "-1.5536 2.6908 0.0000", "0.0000 0.0000 4.9789"], "supercell_matrix": [[-4, 0, 0], [1, -2, 2], [2, 5, 0]], "nearest_image_Å": 12.4}, "run_times": ["r²SCAN relaxation in VASP, with core levels and a triplet's single point (161 atoms): 506 s on 16 vCPUs (AMD EPYC).", "r²SCAN relaxation of the perfect cell in VASP, with core levels (160 atoms): 205 s on 16 vCPUs (AMD EPYC).", "r²SCAN single point in VASP, and its Bader charges in critic2, 2 runs (160 to 161 atoms): 245 to 296 s each on 16 vCPUs (AMD EPYC).", "r²SCAN single points without a core hole and with each, in VASP, from a semilocal warm-up, 3 runs (160 to 161 atoms): 252 to 871 s each on 16 vCPUs (AMD EPYC).", "HSE06 single point without a core hole, in VASP, from a semilocal warm-up, 2 runs (160 to 161 atoms): 627 to 914 s each on 16 vCPUs (Intel Xeon).", "HSE06 single point with a core hole, in VASP, from a semilocal warm-up, 5 runs (160 to 161 atoms): 383 to 651 s each on 16 vCPUs (AMD EPYC).", "PBEsol single points without a core hole and with each, in VASP, from a semilocal warm-up, 3 runs (160 to 161 atoms): 89 to 459 s each on 16 vCPUs (Intel Xeon).", "PBEsol single point without a core hole, in VASP, from a semilocal warm-up (160 atoms): 59 s on 16 vCPUs (Intel Xeon)."]}